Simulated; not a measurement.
{"film": "amorphous InGaZnO₄ of low density (4.75 g/cm³)", "defect": "one added H", "method": "Plane-wave PAW DFT in VASP 6.6.1, with the potentials In_d, Ga_d_GW, Zn, O and H, at 450 eV, in a periodic amorphous cell of about 72 metal atoms, made self-consistent at the one k-point (¼, ¼, ¼). Each run begins with a rough one in PBEsol, which in a charged cell gives a BRMIX warning, as it starts from neutral atoms. Every run is a single point at a structure that r²SCAN relaxed in our DFT code, in a cell that a learned potential had quenched. A defect's structure is a minimum from a search about one site. It needn't be the lowest there, nor its charge the stable one. The cell has one defect for about 100 O, and a uniform background cancels any charge. Its O are matched to the perfect film's by the least movement, which also names any vacant site, and a distance from the defect is from the nearest of that site and its H. r²SCAN and LAK are meta-GGAs, and HSE06 is a screened hybrid. A shift is a core electron's binding energy, as XPS sees it, less its element's mean in the perfect cell. An initial-state shift has no hole, and is that of the depth of r²SCAN's 1s level, for the metals too. A shift with the hole comes from the cost in total energy of taking an electron from one atom's O 1s, In 3d, Ga 2p or Zn 2p shell and out of the cell, while the valence electrons relax, without spin, and the atoms and the other core electrons are held. That cost less the 1s level's depth is set against its mean over eight O, or two atoms of that metal, drawn at random from the perfect cell, and the difference is added to the initial-state shift. A defect's cell is aligned with the perfect one on the levels of the half of the atoms that lie furthest from the defect. The atoms described are any hydroxyl's O, the nearest metal to any H on metal and, where electrons are trapped, the nearby metal or pair of metals whose spheres gain most s electrons in r²SCAN. Beside an H, those must also match the metals that hold the electrons in our DFT code. If that leaves no O or no metal, the most changed one is added, which is that within 4 Å whose 1s level the defect moves most, up or down. In, Ga and Zn count as bonded to O within 2.65, 2.35 and 2.5 Å, and to H within 2.45, 2.2 and 2.25, and H to O within 1.3.", "film's_making": "The film is modelled by 8 cubic, periodic and stoichiometric cells of 168 atoms, with no surface and no hydrogen of their own. A learned potential cooled each from a melt, at 10 K/ps from 1,900 to 700 K, in a swollen box that it then released, which left it less dense, with wider voids. r²SCAN relaxed the cells to zero pressure, though a cube keeps a shear stress of about 1 GPa, and aged them: it put a vacancy (neutral, and +2) or a proton at each O, or a hydride beside each metal atom, relaxed, undid that and relaxed again, and kept any form that was over 0.04 eV lower with no O–O or metal–metal bond. A wider search can still find lower ones. A sputtered or ALD film isn't made so, and its structure may differ.", "known_errors": "An initial-state shift can have the wrong sign beside a defect: in our first 450 or so defects, r²SCAN's hole added 0.4 to 1.0 eV at a hydroxyl, and took 0.3 to 1.0 eV from a metal with trapped electrons, 0.2 ± 0.1 from a hydride's metal and 0.1 ± 0.2 from an O beside a vacancy. Beside a charged defect that was alone, with no free carriers, the shifts would be roughly 0.2 eV higher for each positive charge and lower for each negative one, which can be 100% of them, and that isn't added. The few drawn atoms leave the zero of the shifts with a hole unsure by about 0.04 eV, or 8% of a shift of 0.5 eV. In five defects' cells, a cutoff of 600 eV or four k-points moved r²SCAN's shifts by at most 0.01 eV, or 2% of their mean size. Between gases, such shifts were within about 5% of those of PySCF with all electrons, though each metal had only two or three gases. No larger cell was tried, and no second code has repeated a film.", "lab_check": "Against hydroxyls' measured O 1s shifts in eight crystalline hydroxides and oxyhydroxides, r²SCAN's were 14% (0.16 eV) off on average, mostly too small, which passes our bar of 25%. LAK's and HSE06's were 12% off. In amorphous InGaZnO₄, ZnGa₂O₄ and ZnAl₂O₄, seven separations of O 1s from a metal's line, less the same in that metal's own oxide, were 92% (0.23 eV) off in r²SCAN, which misses that bar, though the sources themselves scatter by 0.1 to 0.3 eV. The shifts of metal–metal bonds in GaSe and InSe had the right sign and were 33% too small, but are too few for a test. No shift at a vacancy or a hydride was checked.", "series": "XPS shifts: added H atoms in amorphous InGaZnO₄ of low density (4.75 g/cm³)", "cell": {"name": "cell 1, site 143", "atoms_with_no_defect": "In24 Ga24 Zn24 O96", "side_Å": 13.92, "film's_density_g/cm³": 4.75}, "charge": "+1", "hydrogen_is": "a hydroxyl", "atoms_within_4_Å_of_the_defect_or_described_below,_by_their_numbers_in_this_cell,_xyz_in_Å": "H 168: 0.00 0.00 0.00; O 143: -0.13 0.95 -0.13; In 22: -1.55 1.76 1.38; In 14: -0.78 1.54 -2.21; Zn 62: 1.94 2.03 -0.52; O 162: -2.66 0.08 1.15; O 98: -2.37 -0.36 -2.07; O 101: 2.57 -1.22 -1.48; In 19: -2.88 -1.42 -0.24; O 72: -1.50 -2.78 -1.09; O 137: -0.11 -0.03 -3.38; O 132: 0.79 2.85 -1.78; O 123: 2.50 2.18 1.30; In 7: -1.05 -1.84 -2.91; O 124: -0.22 3.45 1.76; In 13: 1.86 -0.64 -3.40", "about_this_form": ["A wider search in r²SCAN has since found a lower form at this site and charge.", "The film doesn't go back once this defect is undone, so its changes include a lasting rearrangement."], "atoms": [{"line": "O 1s of atom 143", "is": "a hydroxyl's O", "neighbours_(and_how_many_O_each_metal_has)": "In at 2.23 Å (5 O), In at 2.26 Å (5 O), Zn at 2.37 Å (4 O); H at 0.966 Å", "from_the_defect_Å": 0.97, "in_the_perfect_film": "In at 2.11 Å (5 O), In at 2.14 Å (5 O), In at 2.26 Å (5 O)", "moved_from_there_Å": 0.61, "initial-state_shift_in_r²SCAN_eV": 1.27, "of_which_the_change_from_the_perfect_film_eV": 1.63, "shift_with_the_hole_eV": {"r²SCAN": 1.92, "LAK": 2.06, "HSE06": 1.96}}, {"line": "In 3d of atom 14", "is": "the most changed metal within 4 Å", "neighbours": "O at 2.07, 2.08, 2.09, 2.26 and 2.49 Å; nearest metal Ga at 3.21 Å", "from_the_defect_Å": 2.81, "in_the_perfect_film": "O at 2.10, 2.11, 2.11, 2.12 and 2.52 Å; nearest metal Ga at 3.20 Å", "moved_from_there_Å": 0.24, "initial-state_shift_in_r²SCAN_eV": 0.51, "of_which_the_change_from_the_perfect_film_eV": 0.53, "shift_with_the_hole_eV": {"r²SCAN": 0.45, "LAK": 0.48, "HSE06": 0.49}}], "other_atoms_within_4_Å": {"columns": "the atom (and its neighbours), its distance from the defect in Å, its initial-state shift in r²SCAN, and the change in that from the perfect film, in eV", "rows": ["In 22 (5 O) 2.72 0.17 0.43", "Zn 62 (4 O, was 3 O) 2.86 0.38 -0.19", "O 162 (In2Zn) 2.90 0.01 0.52", "O 98 (In4) 3.17 0.47 0.36", "O 101 (In2Ga) 3.21 -0.01 0.09", "In 19 (5 O) 3.22 0.29 0.27", "O 72 (In2Ga) 3.35 0.09 0.10", "O 137 (In3) 3.38 0.14 0.21", "O 132 (InZn2) 3.46 -0.30 -0.06", "O 123 (InGaZn) 3.56 0.22 -0.12", "In 7 (5 O) 3.60 0.07 0.14", "O 124 (In2GaZn) 3.88 0.58 0.02", "In 13 (5 O) 3.93 -0.28 0.05"]}, "initial-state_shifts_in_r²SCAN_of_the_cell's_95_O_other_than_a_hydroxyl's": {"mean_change_from_the_perfect_film_of_the_8_within_4_Å_eV": 0.14, "greatest_eV": {"here": 1.19, "at_the_same_sites_in_the_perfect_film": 1.22}, "number_over_+0.8_eV": {"here": 4, "at_the_same_sites_in_the_perfect_film": 2}}, "rough_addition_to_the_shifts_beside_the_defect_if_it_were_alone,_with_no_background_or_free_carriers,_as_a_point_charge_in_the_film's_calculated_static_permittivity_eV": 0.3, "mean_seconds_for_one_hole_on_16_vCPUs,_with_the_last_two_starting_from_r²SCAN's_orbitals": {"the start in PBEsol": 372, "r²SCAN": 717, "LAK": 825, "HSE06": 3596}, "run_times": ["r²SCAN ground state, with core levels and field gradients, in VASP, 2 runs (168 to 169 atoms): 598 to 685 s each on 16 vCPUs (AMD EPYC, Intel Xeon).", "single points with a core hole in r²SCAN, then LAK, then HSE06, in VASP, 2 runs (169 atoms): 5,294 to 5,733 s each on 16 vCPUs (AMD EPYC, Intel Xeon).", "LAK ground state, with core levels and field gradients, in VASP (169 atoms): 620 s on 16 vCPUs (Intel Xeon).", "HSE06 ground state, with core levels and field gradients, in VASP (169 atoms): 2,504 s on 16 vCPUs (Intel Xeon)."]}